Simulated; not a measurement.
{"material": "I4/mmm ZrAl₃(101) on P6₃/mmc Nb₂AlC(0001)", "family": "joints between two conductors", "design": {"substrate": "Nb2AlC", "film": "ZrAl3", "fit": 1}, "method": "One abrupt interface between two stoichiometric slabs in vacuum, at 0 K, with the film strained to the substrate. Indices are on the axes of each space group's standard setting. Each crystal was relaxed beforehand in r²SCAN+rVV10 in VASP. The learned potential PET-MAD ranked its faces and endings, and with D3 chose the arrangement, and but for magnetic metals and some other magnets set the film's thinning and inner displacements and each slab's far face, which DFT holds as they are. r²SCAN+rVV10 in our DFT code (PAW, 480 eV, dipole correction) relaxed up to 6 Å on each side of the interface, and the same atoms of each slab alone, for up to three pairs of endings. The values are those of the pair with the highest work of separation less the cost of its two cuts, which is the potential's less what the bare slabs gain in DFT.", "check_against_measurements": {"summary": "The works were compared with published values for 30 pairs. The 6 pairs of solid elements, whose values rest on estimated surface energies, were 0.27 J/m² off (root mean square), but the 24 of a metal on a carbide, nitride or boride, mostly measured as liquid drops and then raised by 28% (the median by which the solid metals' calculated surface energies exceed their liquids' measured surface tensions), were 1.3 J/m² too high on average, and their differences hardly beat predicting none (1.15 against 1.26 J/m²). The work functions of 41 faces, nearly all of elements, were 0.31 eV off, and 0.11 eV too low on average. Works between other compounds, and the distance, are unchecked. About a fifth of the library was added after this comparison: most of its magnets, ordered alloys and semimetals, every crystal of over 24 atoms, and those with Pr, Nd or a noble gas.", "properties": {"work of separation": {"bar": "missed, with an error in a change of 1.18 J/m², against a bar of 0.45 and 1.44 for predicting no change", "least_change_taken_as_resolved": "1.45 J/m²"}, "contact potential": {"bar": "missed, with an error in a change of 0.41 eV, against a bar of 0.30 and 0.82 for predicting no change", "least_change_taken_as_resolved": "0.45 eV"}}}, "warnings": ["Nothing tests how far the two crystals would react in time, or whether this interface could be grown. Other faces, endings or oxygen contents can give very different values."], "substrate": {"formula": "Nb2AlC", "space_group": "P6_3/mmc", "lattice_lengths_A": [3.097, 3.097, 13.922], "face": "(0001)", "cells_in_the_ending": 1, "outer_planes_before_relaxing": "Nb, C at 1.3 Å, Nb at 2.5 Å", "on_the_relaxed_bare_face": "each element's outermost atom lies at a depth of 0.0 Å for Nb, 1.2 Å for C and 4.7 Å for Al", "bare_work_function_eV": 4.83}, "film": {"formula": "ZrAl3", "space_group": "I4/mmm", "lattice_lengths_A": [3.994, 3.994, 17.179], "face": "(101)", "cells_in_the_ending": 1, "outer_planes_before_relaxing": "Al, Al at 0.5 Å, Al at 1.0 Å, Zr at 1.5 Å", "on_the_relaxed_bare_face": "each element's outermost atom lies at a depth of 0.0 Å for Al and 1.5 Å for Zr", "note": "The lattice lengths are the unstrained crystal's, and the bare levels the strained film's.", "bare_work_function_eV": 4.39}, "fit": "2 cells of ZrAl₃(101) on 9 of Nb₂AlC(0001), with [010] along [5-4-10], in 74.7 Å² and 120 atoms; the film is strained by +4.7% and +1.3% in the plane and −1.7% along its normal", "values": {"work_of_separation_J_per_m2": 3.97, "shortest_distance_across_A": 2.58, "contact_potential_eV": -0.44}, "standard_errors": {"work_of_separation_J_per_m2": 0.03, "contact_potential_eV": 0.09, "shortest_distance_across_A": 0.03}, "definitions": {"work_of_separation_J_per_m2": "The energy to part the interface into two relaxed slabs, with the film still strained.", "shortest_distance_across_A": "The shortest distance between an atom of the substrate and one of the film.", "contact_potential_eV": "The film's work function less the substrate's, on the bare faces that join.", "standard_errors": "Rough allowances for tied endings, a field in a slab, charge in r²SCAN's bands or a semimetal's gap on the k-mesh. They aren't statistical, and leave out the method's own error."}, "search": ["the learned potential PET-MAD, with D3's dispersion, relaxed 96 placings of 6 pairs of endings, and has a work of separation of 4.21 J/m² for this one", "Nb₂AlC ends, before relaxing and in one cell of its face, in Nb, C at 1.3 Å, Nb at 2.5 Å", "ZrAl₃ ends, before relaxing and in one cell of its face, in Al, Al at 0.5 Å, Al at 1.0 Å, Zr at 1.5 Å"], "other_endings": ["in the same DFT with ZrAl₃ ending in Al, Al at 0.5 Å, Zr at 1.0 Å, Al at 1.5 Å, which ranks 0.08 J/m² behind: contact potential −0.62 eV and work of separation 3.91 J/m², with a bare work function of 4.21 eV for ZrAl₃ and Al–Nb nearest across (its joined cell's furthest atom, of Al, moved 1.07 Å)", "in the same DFT with ZrAl₃ ending in Al, Zr at 0.5 Å, Al at 1.0 Å, Zr at 1.4 Å, which ranks 0.14 J/m² behind: contact potential −0.63 eV and work of separation 3.90 J/m², with a bare work function of 4.20 eV for ZrAl₃ and Al–Nb nearest across (its joined cell's furthest atom, of Al, moved 0.47 Å)", "another pair of endings ties with the first, in this ranking or in the potential's alone, so its values could have come first"], "bonding": "shortest distance across 2.58 Å (Al–Nb, the film's atom first); contacts within 1.17 times their covalent radii and 0.7 Å of both atoms' shortest: Al–Nb 28.1 per nm² at 2.58–3.25 Å, Zr–Nb 6.7 per nm² at 3.17–3.80 Å", "structure": {"cell_A": [[-1.548, 8.045, 0.0], [-9.29, 0.0, 0.0], [0.0, 0.0, 38.4]], "symbols": "Al Nb C Nb Al Nb C Nb Al Nb C Nb Al Nb C Nb Al Nb C Nb Al Nb C Nb Al Nb C Nb Al Nb C Nb Al Nb C Nb Al Nb C Nb Al Nb C Nb Al Nb C Nb Al Nb C Nb Al Nb C Nb Al Nb C Nb Al Nb C Nb Al Nb C Nb Al Nb C Nb Al Al Zr Al Zr Al Al Al Al Al Zr Al Zr Al Al Al Al Al Zr Al Zr Al Al Al Al Al Zr Al Zr Al Al Al Al Al Zr Al Zr Al Al Al Al Al Zr Al Zr Al Al Al", "substrate_atoms": 72, "positions_from_the_learned_potential_A": [[-6.19, 1.79, 7.14], [-4.65, 0.89, 9.35], [-6.19, 0.0, 10.59], [-6.19, 1.79, 11.84], [-4.64, 0.89, 14.07], [-6.19, 1.8, 16.27], [-6.19, 0.0, 17.45], [-4.65, 0.88, 18.7], [-7.74, 4.47, 7.14], [-6.19, 3.57, 9.35], [-7.74, 2.68, 10.59], [-7.74, 4.47, 11.84], [-6.19, 3.58, 14.07], [-7.75, 4.46, 16.31], [-7.75, 2.69, 17.56], [-6.11, 3.53, 18.7], [-9.29, 7.15, 7.14], [-7.74, 6.26, 9.35], [-9.29, 5.36, 10.59], [-9.29, 7.15, 11.84], [-7.74, 6.26, 14.07], [-9.31, 7.15, 16.29], [-9.3, 5.36, 17.54], [-7.76, 6.27, 18.7], [-3.09, 1.79, 7.14], [-1.55, 0.89, 9.35], [-3.1, 0.0, 10.59], [-3.1, 1.79, 11.84], [-1.55, 0.89, 14.07], [-3.06, 1.78, 16.31], [-4.62, 8.03, 17.57], [-1.57, 0.92, 18.88], [-4.64, 4.47, 7.14], [-3.1, 3.57, 9.35], [-4.65, 2.68, 10.59], [-4.64, 4.47, 11.84], [-3.1, 3.58, 14.07], [-4.62, 4.48, 16.3], [-4.59, 2.67, 17.5], [-3.12, 3.54, 18.84], [-6.19, 7.15, 7.14], [-4.65, 6.26, 9.35], [-6.19, 5.36, 10.59], [-6.19, 7.15, 11.84], [-4.64, 6.26, 14.07], [-6.17, 7.13, 16.29], [-6.16, 5.35, 17.57], [-4.64, 6.28, 18.91], [-9.29, 1.79, 7.14], [-7.74, 0.89, 9.35], [-0.0, 0.0, 10.59], [-9.29, 1.79, 11.84], [-7.74, 0.89, 14.07], [-9.31, 1.81, 16.33], [-0.04, 0.01, 17.56], [-7.76, 0.89, 18.71], [-1.54, 4.47, 7.14], [-9.29, 3.57, 9.35], [-1.55, 2.68, 10.59], [-1.55, 4.47, 11.84], [-9.29, 3.58, 14.07], [-1.56, 4.46, 16.34], [-1.54, 2.7, 17.62], [-9.27, 3.63, 18.95], [-3.09, 7.15, 7.14], [-1.55, 6.26, 9.35], [-3.1, 5.36, 10.59], [-3.1, 7.15, 11.84], [-1.55, 6.26, 14.07], [-3.11, 7.15, 16.31], [-3.14, 5.35, 17.61], [-1.6, 6.26, 18.74], [-1.72, 7.58, 31.26], [-9.17, 5.87, 30.63], [-6.81, 4.29, 30.31], [-5.17, 6.76, 30.08], [-2.68, 5.25, 29.56], [-10.16, 7.76, 28.77], [-7.53, 6.24, 28.42], [-5.12, 4.69, 28.07], [-3.48, 7.16, 27.61], [-10.25, 5.63, 27.01], [-6.83, 0.11, 26.52], [-5.99, 6.59, 26.09], [-3.64, 5.03, 25.64], [-1.82, 7.53, 25.16], [-8.56, 6.03, 24.7], [-6.04, 4.45, 24.13], [-4.32, 6.94, 23.59], [-1.87, 5.43, 23.26], [-9.36, 7.97, 22.87], [-6.91, 6.4, 22.41], [-4.47, 4.77, 21.62], [-2.72, 7.26, 21.17], [-9.52, 5.82, 20.99], [-7.25, 4.47, 20.73], [-0.94, 3.56, 31.26], [-8.39, 1.85, 30.63], [-6.03, 0.27, 30.31], [-4.39, 2.74, 30.08], [-1.9, 1.22, 29.56], [-9.38, 3.73, 28.77], [-6.76, 2.22, 28.42], [-4.35, 0.66, 28.07], [-2.71, 3.13, 27.61], [-9.47, 1.61, 27.01], [-7.6, 4.13, 26.52], [-5.21, 2.57, 26.09], [-2.87, 0.99, 25.62], [-1.06, 3.52, 25.18], [-7.76, 2.0, 24.7], [-5.26, 0.51, 24.1], [-3.59, 2.95, 23.62], [-1.08, 1.41, 23.31], [-8.63, 3.89, 22.91], [-6.18, 2.39, 22.1], [-3.58, 0.86, 21.64], [-1.83, 3.39, 21.29], [-9.01, 1.71, 20.99], [-6.17, 0.15, 20.71]], "relaxed_positions_A": [[-6.19, 1.79, 7.14], [-4.65, 0.89, 9.35], [-6.19, 0.0, 10.59], [-6.19, 1.79, 11.84], [-4.64, 0.89, 14.07], [-6.21, 1.81, 16.29], [-6.2, 0.03, 17.46], [-4.67, 0.93, 18.75], [-7.74, 4.47, 7.14], [-6.19, 3.57, 9.35], [-7.74, 2.68, 10.59], [-7.74, 4.47, 11.84], [-6.19, 3.58, 14.07], [-7.78, 4.44, 16.28], [-7.76, 2.68, 17.6], [-6.15, 3.57, 18.68], [-9.29, 7.15, 7.14], [-7.74, 6.26, 9.35], [-9.29, 5.36, 10.59], [-9.29, 7.15, 11.84], [-7.74, 6.26, 14.07], [-9.35, 7.18, 16.29], [-9.35, 5.34, 17.5], [-7.78, 6.26, 18.56], [-3.09, 1.79, 7.14], [-1.55, 0.89, 9.35], [-3.1, 0.0, 10.59], [-3.1, 1.79, 11.84], [-1.55, 0.89, 14.07], [-3.08, 1.79, 16.35], [-4.65, 8.05, 17.61], [-1.56, 0.9, 18.88], [-4.64, 4.47, 7.14], [-3.1, 3.57, 9.35], [-4.65, 2.68, 10.59], [-4.64, 4.47, 11.84], [-3.1, 3.58, 14.07], [-4.63, 4.49, 16.32], [-4.62, 2.69, 17.52], [-3.12, 3.55, 18.87], [-6.19, 7.15, 7.14], [-4.65, 6.26, 9.35], [-6.19, 5.36, 10.59], [-6.19, 7.15, 11.84], [-4.64, 6.26, 14.07], [-6.17, 7.16, 16.28], [-6.18, 5.37, 17.5], [-4.73, 6.3, 18.96], [-9.29, 1.79, 7.14], [-7.74, 0.89, 9.35], [-0.0, 0.0, 10.59], [-9.29, 1.79, 11.84], [-7.74, 0.89, 14.07], [-9.32, 1.8, 16.37], [-0.02, 0.0, 17.61], [-7.7, 0.87, 18.84], [-1.54, 4.47, 7.14], [-9.29, 3.57, 9.35], [-1.55, 2.68, 10.59], [-1.55, 4.47, 11.84], [-9.29, 3.58, 14.07], [-1.58, 4.45, 16.35], [-1.55, 2.7, 17.66], [-9.26, 3.63, 18.95], [-3.09, 7.15, 7.14], [-1.55, 6.26, 9.35], [-3.1, 5.36, 10.59], [-3.1, 7.15, 11.84], [-1.55, 6.26, 14.07], [-3.13, 7.15, 16.37], [-3.17, 5.35, 17.64], [-1.61, 6.23, 18.75], [-1.51, 7.6, 31.35], [-8.96, 5.88, 30.72], [-6.6, 4.31, 30.39], [-4.96, 6.78, 30.16], [-2.47, 5.26, 29.65], [-9.95, 7.77, 28.85], [-7.33, 6.26, 28.5], [-4.92, 4.7, 28.15], [-3.28, 7.17, 27.69], [-10.04, 5.65, 27.1], [-6.62, 0.12, 26.61], [-5.78, 6.61, 26.18], [-3.41, 5.05, 25.73], [-1.59, 7.55, 25.23], [-8.47, 6.01, 24.78], [-5.8, 4.32, 24.22], [-4.03, 6.99, 23.69], [-1.64, 5.45, 23.31], [-9.11, 8.02, 22.88], [-6.6, 6.41, 22.84], [-4.33, 4.79, 21.72], [-2.58, 7.26, 21.21], [-9.39, 5.87, 20.97], [-6.97, 4.92, 20.72], [-0.74, 3.57, 31.35], [-8.19, 1.86, 30.72], [-5.83, 0.29, 30.39], [-4.19, 2.76, 30.16], [-1.7, 1.24, 29.65], [-9.18, 3.75, 28.85], [-6.55, 2.24, 28.5], [-4.14, 0.68, 28.15], [-2.5, 3.15, 27.69], [-9.27, 1.62, 27.1], [-7.4, 4.15, 26.61], [-5.01, 2.59, 26.18], [-2.63, 1.02, 25.71], [-0.83, 3.55, 25.23], [-7.61, 2.02, 24.76], [-5.07, 0.68, 24.17], [-3.34, 2.98, 23.69], [-0.89, 1.43, 23.4], [-8.36, 3.92, 22.88], [-6.18, 2.22, 21.22], [-3.41, 0.86, 21.73], [-1.73, 3.49, 21.32], [-9.07, 1.7, 21.05], [-5.78, -0.38, 20.73]], "largest_force_eV_per_A": 0.021}, "run_times": ["structure search with the learned potential PET-MAD and D3 (120 atoms): 243 s on 16 vCPUs (AMD EPYC).", "r²SCAN+rVV10 relaxation of a slab in our DFT code, 7 runs (48 to 120 atoms): 28 to 280 s each on 16 vCPUs (AMD EPYC, Intel Xeon).", "r²SCAN+rVV10 single point of a slab in our DFT code, 7 runs (48 to 120 atoms): 17 to 150 s each on 16 vCPUs (AMD EPYC, Intel Xeon)."]}